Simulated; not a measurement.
{"formula": "Ba2GeSe4", "space_group": "Ama2", "property": "band gap", "method": {"name": "HSE06, without phonons or spin–orbit coupling, but for the values that name the coupling", "program": "dft", "known_error": "In our tests on 150 semiconductors to which it gave 1 to 4 eV, HSE06 missed the measured gap by 0.3 eV on average, and was up to about 1 eV too narrow in ionic ones."}, "notes": ["The change that spin–orbit coupling makes to the gap is from HSE06 made self-consistent with it.", "In our tests on 16 gaps under 4 eV, HSE06 with the coupling was 0.2 eV narrower than measured on average, and it can be 1 eV narrower in an ionic crystal.", "Coordinates of k are in the reciprocal axes of the conventional cell."], "values": {"band_gap_eV": 2.74, "gap_type": "indirect", "valence_top_at": "Γ", "conduction_bottom_at": "zone-boundary point k = (0, 1, 0)", "least_direct_gap_eV": 2.91, "least_direct_gap_at": "zone-boundary point k = (0, 1, 0)", "band_gap_with_spin_orbit_eV": 2.6, "least_direct_gap_with_spin_orbit_eV": 2.88}, "structure": {"cell": {"a": 10.622, "b": 10.914, "c": 7.735}, "sites": [["Ba", "4a", 0, 0, 0], ["Ba", "4b", 0.25, 0.1874, 0.4446], ["Ge", "4b", 0.25, 0.2773, 0.9634], ["Se", "4b", 0.25, 0.0847, 0.8208], ["Se", "4b", 0.25, 0.4247, 0.7375], ["Se", "8c", 0.0652, 0.2895, 0.1341]], "relaxed_in": "r²SCAN+rVV10", "starting_structure": "a calculated one from the Open Quantum Materials Database"}, "ground_state": {"method": "r²SCAN+rVV10", "program": "dft", "energy_above_hull_meV_per_atom": 37, "band_gap_eV": 2.17, "magnetic_order": "none"}, "notes_on_the_results": {"notes": ["The remaining notes are on the crystal's structure and ground state.", "The crystal lies 37 meV per atom above another structure of this formula, a measured one (COD 7222505) in space group P2_1/m."]}, "run_times": {"this_property": ["HSE06 single point (14 atoms, 32 k-points): 27 s on 16 vCPUs (Intel Xeon).", "r²SCAN+SOC single point with band energies (14 atoms, 18 k-points, with a search for the band edges over many further k-points): 40 s on 16 vCPUs (Intel Xeon).", "HSE06 single point with band energies (14 atoms, 16 k-points, bands at 3 k-points): 33 s on 16 vCPUs (Intel Xeon).", "HSE06+SOC single point (14 atoms, 16 k-points): 2.2 min on 16 vCPUs (AMD EPYC).", "r²SCAN single point, 2 runs (14 atoms): 18 s (32 k-points) and 30 s (96 k-points) on 4 vCPUs (Intel Xeon).", "r²SCAN single point with band energies (14 atoms, 32 k-points, bands at 54 k-points): 17 s on 16 vCPUs (Intel Xeon).", "r²SCAN single point with band energies (14 atoms, 32 k-points, bands at 8 k-points): 20 s on 4 vCPUs (Intel Xeon).", "Together these used 71 vCPU-minutes."]}}